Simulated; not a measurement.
{"formula": "Mn3Ge", "space_group": "P6_3/mmc", "property": "magnetic moments under pressure", "method": {"name": "r²SCAN, from cells of slightly less and more volume with the shape and atoms relaxed, at 0 K", "program": "dft", "known_error": "In our tests of r²SCAN on three strongly magnetic metals, the net moment's fall with pressure was within 12% of the measured one in two of them, but three times too small in YFe₂, and in 29 crystals whose d ln m/d ln V was 1 or more, another meta-GGA found no magnetic order in half, and typically differed by a factor of two in the rest."}, "notes": ["r²SCAN can give V, Cr or Mn moments that are too large, or that the real metal lacks, and may then make it far too soft. In one test, on ten metals in which a third or more of the atoms were of those elements and had at least 1 μB, three bulk moduli were 24 to 43% below the measured ones, and the rest within 18%.", "The remaining notes are on the crystal's structure and ground state.", "A real form can lie above another if it is made at high pressure or temperature. DFT can also misrank two forms, as r²SCAN puts rutile above anatase, and hcp Co above bcc.", "r²SCAN can give a metal moments that are too large, or that the real one lacks, and can choose the wrong order.", "r²SCAN's large moments on Mn made several metals' volumes over 5% too large in our tests."], "caution": "The crystal's structure or ground state is in some doubt; see the notes after the results.", "values": {"log_moment_slope_with_log_volume": 1.19, "hydrostatic_bulk_modulus_GPa": 70.4}, "measured": ["The measured bulk modulus is 65.9 GPa, at 300 K, by resonant ultrasound spectroscopy, on a single crystal (Theuss et al., arXiv:2203.06650, 2022).", "Crystals usually soften as they warm, so a modulus that is measured at room temperature tends to lie below the true one at 0 K.", "Measured: bulk modulus 65.9 GPa (hexagonal kagome, antiferromagnetic, single crystal, 300 K, resonant ultrasound spectroscopy).", "Measured: bulk modulus 66 GPa (hexagonal, resonant ultrasound spectroscopy)."], "structure": {"cell": {"a": 5.35, "c": 4.41}, "sites": [["Mn", "6h", 0.8339, 0.6678, 0.25], ["Ge", "2c", "1/3", "2/3", 0.25]], "relaxed_in": "r²SCAN", "starting_structure": "a calculated one from the Materials Project"}, "ground_state": {"method": "r²SCAN", "program": "dft", "energy_above_hull_meV_per_atom": 31, "magnetic_order": "ferrimagnetic"}, "notes_on_the_results": {"notes": ["With 2% less and more volume (steps of 0.02 in ln V), and the shape and atoms relaxed, in the same magnetic order, the pressure changes by +1.73 and −1.09 GPa, which is a bulk modulus of 70.4 GPa. Each 1% of volume changes a by 0.35% and c by 0.30%.", "The integral of the spin density's size, which is 2.66 μB per atom, changes by −2.14% when squeezed and by +2.64% when stretched, so d ln m/d ln V is 1.19. The net moment changes by −0.074 and +0.158 μB per formula unit.", "The remaining notes are on the crystal's structure and ground state.", "Another structure of this formula, one from the Materials Project in space group Pm-3m, lies 15 meV per atom below the crystal.", "A non-collinear magnetic order, of which none was calculated, is likely to be lower.", "In its magnetic order, a distortion strains the crystal by up to 0.6% and shifts atoms by up to 0.06 Å, which is averaged out in the structure that is given."]}, "run_times": {"this_property": ["r²SCAN relaxation in a fixed cell, 8 runs (8 atoms, 864 k-points, spin-polarised): from 41 s (3 steps) to 2.6 min (4 steps) on 16 vCPUs, summing to 12 min."]}}